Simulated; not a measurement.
{"formula": "CuAlO2", "space_group": "R-3m", "property": "point defect", "of": {"defect": "interstitial H"}, "method": {"name": "DD-RSH-CAM supercell at one k-point, with the atoms held where r²SCAN left them after a search in PBEsol, and corrected for its size", "program": "VASP 6.6.1, with our DFT code for the band gap and the permittivities, and pydefect 0.10.1 for the correction", "known_error": "Hydrogen's levels were 0.13 eV from measured ones on average in eight semiconductors, though in wide gaps it came out deep where a shallow state is also seen."}, "notes": ["Charges from +1 to −1 were calculated, in a supercell of 80 atoms whose images lie 9.9 Å apart. There, at one mean-value k-point, away from Γ, VASP relaxed eleven defect structures with PBEsol, and then, with r²SCAN, the best at each charge that the defect held. A relaxation stops, often at its first step in the second functional, once it is predicted to gain under 4 meV more in the first or 8 meV in the second, and that gain is counted. One that runs out of steps may have up to 50 meV left. The size correction (after Kumagai and Oba) uses a static permittivity of 6.7 to 10.2 by axis.", "Only its likeliest places were calculated, so a lower one may have been missed. Only the nearest neighbours are listed, so longer bonds may be left out.", "The remaining notes are on the crystal's structure and ground state.", "r²SCAN puts Cu's and Ag's filled d levels too high, so such a compound's gap is typically 0.8 to 1.5 eV too narrow, and can close."], "values": {"host_band_gap_eV": 4.34, "stable_charges": [1, 0, -1], "transition_levels": [{"charges": "+1/0", "above_valence_band_eV": 0.78, "below_conduction_band_eV": 3.56}, {"charges": "0/-1", "above_valence_band_eV": 3.19, "below_conduction_band_eV": 1.14}]}, "structure": {"cell": {"a": 2.845, "c": 16.943}, "sites": [["Cu", "3a", 0, 0, 0], ["Al", "3b", 0, 0, 0.5], ["O", "6c", 0, 0, 0.1098]], "relaxed_in": "r²SCAN", "starting_structure": "a calculated one from the Materials Project"}, "ground_state": {"method": "r²SCAN", "program": "our DFT code", "energy_above_hull_meV_per_atom": 0, "magnetic_order": "none"}, "notes_on_the_results": {"notes": ["VASP then ran DD-RSH-CAM on three of the defect's structures and on the perfect cell, with the atoms held. Those are the states that were stable in r²SCAN or might become so, and the hybrid hasn't tested any other charge. The valence-band top is the perfect cell's highest level, moved by r²SCAN's step from its k-point to the true top, and the gap of 4.3 eV is DD-RSH-CAM's by our DFT code. DD-RSH-CAM's share of exact exchange falls from 100% at short range to 19% at long range, which is the inverse of the crystal's electronic permittivity, and is half way between at 0.3 Å. In our tests DD-RSH-CAM gives Cu₂O its measured gap, but makes those of CuCl, CuBr and CuI 0.5 to 0.8 eV too wide.", "As the Fermi level rises through the gap, the defect's charge goes from +1 to 0, then −1. (+1/0) lies 0.78 eV above the valence-band top and 3.56 eV below the conduction-band bottom. (0/−1) lies 3.19 eV above the valence-band top and 1.14 eV below the conduction-band bottom.", "Counting from the valence-band top, the study from r²SCAN's energies, in HSE06's gap of 3.5 eV, has (+1/0) at 1.24 eV; (0/−1) at 2.46 eV. That puts (+1/0) 2.24 eV and (0/−1) 1.02 eV below HSE06's conduction-band bottom.", "At a charge of +1, it has 3 Cu at 1.68 Å. At a charge of 0, with one unpaired electron and 63% of the atoms' spin on three Cu, it has 3 Cu at 1.67 Å. At a charge of −1, it has 3 Cu at 1.67 Å."]}, "run_times": {"this_property": ["Our DFT code, r²SCAN DFPT permittivity and Born charges with their ground state (4 atoms, 400 k-points, further k-points of its own for the field's response): 10 s on 4 vCPUs (Intel Xeon).", "Our DFT code, RPA@r²SCAN dielectric matrix at one q-point with its ground state (4 atoms, 16 k-points, 355 empty bands, 150 eV screening cutoff): 3 s on 4 vCPUs (AMD EPYC).", "Our DFT code, DD-RSH-CAM single point (4 atoms, 256 k-points): 6 s on 16 vCPUs (AMD EPYC).", "Our DFT code, DD-RSH-CAM's screened stand-in single point with band energies (4 atoms, 256 k-points, bands at 5 k-points): 29 s on 16 vCPUs (AMD EPYC).", "Our DFT code, r²SCAN single point (4 atoms, 256 k-points): 4 s on 4 vCPUs (Intel Xeon).", "Our DFT code, HSE06 single point with band energies (4 atoms, 256 k-points, bands at 5 k-points): 23 s on 16 vCPUs (AMD EPYC).", "Our DFT code, r²SCAN single point with band energies (4 atoms, 500 k-points, bands at 4 k-points): 5 s on 4 vCPUs (AMD EPYC).", "Our DFT code, r²SCAN DFPT Γ-point phonons, permittivity and Born charges with their ground state (4 atoms, 400 k-points, further k-points of its own for the field's response): 13 s on 4 vCPUs (AMD EPYC).", "pydefect, finite-size charge corrections, 13 runs: 2 to 4 s each on 4 vCPUs, summing to 35 s.", "Its runs, timed or not, include those on the perfect crystal, and the semilocal search for the defect's structures."]}}